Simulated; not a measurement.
{"formula": "RbTl2Ni2F7", "space_group": "I4/mmm", "property": "refractive index and optical absorption", "method": {"name": "r²SCAN+U by independent particles, moved to HSE06's gap, without excitons, local fields, phonons or spin–orbit coupling", "program": "dft", "known_error": "We have no test on magnets, and in our tests on 54 other crystals with direct gaps over 1.2 eV, it missed the refractive index measured below the gap by 3% on average."}, "notes": ["In a magnet one shift for all transitions is crude, and those within an ion's own shell, which colour many such crystals, are missing.", "Spin–orbit coupling, which is left out, narrows the band gap by an estimated 0.16 eV, and may move the onsets by as much.", "The onsets share the error of HSE06's gap. In our tests on 44 magnetic insulators of 3d metals, HSE06 missed the measured gap, mostly an edge of absorption, by 0.7 eV on average, and was usually too wide.", "The remaining notes are on the crystal's structure and ground state.", "In our tests on five chlorides and bromides, the gap in r²SCAN with a U was up to 1.5 eV too narrow. We have tested no fluoride, whose gap may be several eV too narrow.", "With spin–orbit coupling a gap in r²SCAN+U is usually too narrow, so it needn't be nearer the real one than the gap without.", "r²SCAN+U can choose the wrong magnetic order, or give one to a crystal that really has none."], "structure": {"cell": {"a": 4.058, "c": 22.233}, "sites": [["Rb", "2a", 0, 0, 0], ["Tl", "4e", 0, 0, 0.1857], ["Ni", "4e", 0, 0, 0.4081], ["F", "2b", 0, 0, 0.5], ["F", "4e", 0, 0, 0.3193], ["F", "8g", 0, 0.5, 0.0924]], "relaxed_in": "r²SCAN+U (U = 2.4 eV on Ni)", "starting_structure": "a calculated one from the Alexandria database"}, "values": {"refractive_index_at_long_wavelengths": 1.76, "electronic_permittivity": 3.11, "refractive_index_at_589_nm": 1.8, "refractive_index_at_589_nm_by_polarisation": {"across c": 1.8, "along c": 1.79}, "birefringence_at_long_wavelengths": 0.012, "birefringence_at_589_nm": 0.015, "abbe_number": 32, "onset_of_direct_absorption_at_1_per_μm_eV": 4.95, "onset_above_band_gap_eV": 0.0, "onset_of_direct_absorption_at_10_per_μm_eV": 5.13, "direct_absorption_at_589_nm_per_μm": 0, "efficiency_of_an_ideal_solar_cell_0.5_μm_thick_by_direct_absorption_percent": 0.0}, "ground_state": {"method": "r²SCAN+U", "program": "dft", "energy_above_hull_meV_per_atom": 0, "magnetic_order": "antiferromagnetic"}, "notes_on_the_results": {"notes": ["Every transition is moved up by 0.79 eV, which makes the least direct gap 4.95 eV, as in HSE06. That is also its band gap.", "The transition across r²SCAN+U's least direct gap is allowed: its Kane energy 2|p|²/m is 1.03 eV, as a mean over polarisations (1.5 across c and 0.00 along c). Another strong transition lies only 0.14 eV higher, and isn't counted.", "The polarisations' onsets lie close together: their spread, from where one reaches 1 per μm to where all do, is 0.02 eV.", "Up to 12 eV, the mean ε₂, smoothed by 0.1 eV, has peaks of 4.0 at 6.7 eV, 3.0 at 8.3 eV and 3.3 at 9.1 eV."]}, "run_times": {"this_property": ["HSE06 single point with band energies (24 atoms, 20 k-points, bands at 5 k-points, spin-polarised): 55 s on 16 vCPUs (Intel Xeon).", "r²SCAN+U single point with independent-particle optics (24 atoms, 100 k-points, 217 bands, k·p interpolation between the k-points, spin-polarised): 2.5 min on 16 vCPUs (Intel Xeon).", "r²SCAN+U single point with independent-particle optics (24 atoms, 100 k-points, 1 k-point for the optics, 63 empty bands, spin-polarised): 72 s on 16 vCPUs (Intel Xeon).", "Together these used 73 vCPU-minutes."]}}